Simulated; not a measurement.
{"formula": "Rb2SrNiF6", "space_group": "Fm-3m", "property": "Bader charges", "method": {"name": "r²SCAN+U (U = 2.4 eV on Ni), with Bader's analysis of the density", "program": "our DFT code", "known_error": "In our tests on over 100 crystals, our DFT code's and VASP's mean charges of an element differed by 0.01 e in the median, and by about 0.3 e at most, in perchlorates, where our DFT code's match a calculation with all the electrons."}, "notes": ["A Bader charge is not an oxidation state: in a salt it's usually smaller, and in an alloy it also counts how the atoms share the space.", "Our own script averages the atoms' charges, and gives any maximum of the density on a bond between two like atoms of a non-metal or metalloid to those atoms.", "The remaining notes are on the crystal's structure and ground state.", "In our tests on five chlorides and bromides, the gap in r²SCAN with a U was up to 1.5 eV too narrow. We have tested no fluoride, whose gap may be several eV too narrow.", "r²SCAN+U can choose the wrong magnetic order, or give one to a crystal that really has none."], "caution": "The crystal's structure or ground state is in some doubt; see the notes after the results.", "values": {"mean_charges_e": {"Rb": 0.9, "Sr": 1.69, "Ni": 1.49, "F": -0.83}, "mean_basin_volumes_Å3": {"Rb": 25.2, "Sr": 16.0, "Ni": 8.7, "F": 15.4}}, "structure": {"cell": {"a": 8.747}, "sites": [["Rb", "8c", 0.25, 0.25, 0.25], ["Sr", "4a", 0, 0, 0], ["Ni", "4b", 0.5, 0.5, 0.5], ["F", "24e", 0.2699, 0, 0]], "relaxed_in": "r²SCAN+U (U = 2.4 eV on Ni)", "starting_structure": "a calculated one from the Alexandria database"}, "ground_state": {"method": "r²SCAN+U", "program": "our DFT code", "energy_above_hull_meV_per_atom": 39, "magnetic_order": "antiferromagnetic", "kind_of_order_is_decided_in_this_method": false}, "notes_on_the_results": {"notes": ["The remaining notes are on the crystal's structure and ground state.", "The magnetic order is undecided, since the lowest states are too close to rank with confidence.", "The gap depends on the order: in r²SCAN+U and on the same k-points, another state, with a net moment of 2.0 μB per formula unit, has a gap that is 0.10 eV narrower."]}, "run_times": {"this_property": ["Our DFT code, r²SCAN+U single point with Bader charges (20 atoms, 108 k-points, spin-polarised): 17 s on 16 vCPUs (Intel Xeon)."]}}